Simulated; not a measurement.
{"conductor": "Cu2Al3 (D513)", "space_group": "P-3m1 (164)", "shape": "a free-standing (0001) film with both faces ending in Al that, as cut, lies 0.95 Å above the next layer, of Cu", "atoms_in_the_bare_cut's_repeat": "Al18Cu12", "nominal_thickness_nm_at_r²SCAN's_lattice": 2.99, "series": ["The (0001) films of Cu2Al3 (D513) with both faces ending in Al that, as cut, lies 0.95 Å above the next layer, of Cu", "Conductors' bare films of about 3 nm in thickness"], "about": "The ballistic conductance counts the channels that are open along the current, with the atoms at rest. It's the most that this perfect periodic structure could pass, with ideal contacts, and isn't a resistivity: a real line conducts far less once it's longer than a mean free path, and roughness can scatter its surface's states most.", "method": "Plane-wave PAW DFT in VASP, in r²SCAN, PBEsol and RPBE, at 450 eV, with the datasets Al and Cu, about 15 Å of vacuum and no dipole correction. The structure is r²SCAN's, and in PBEsol and RPBE it's scaled evenly to that method's own bulk volume, without being relaxed again. The self-consistent run, which gives the work function, has a Gaussian smearing of 0.06 eV, and k-points that span 60 Å or more. In its fixed potential we took the bands and their slopes at 52 k-points in r²SCAN. Our own script then continued each level linearly across its cell of that mesh, found the chemical potential at 300 K, and averaged the number of open channels over the electrons' energies. The bulk's values are calculated likewise, along the same direction. The nominal thickness is that of a layer that holds the conductor's atoms at the bulk's mean volume for an atom. The excess energy is at 0 K, over as much of the bulk crystal as its atoms make. 1 fΩ m² is 10⁻¹⁵ Ω m², and one quantum is 77.5 µS.", "structure_found_by": "It's a flat cut through the crystal. It keeps r²SCAN's bulk lattice along its plane, in the shortest repeat. PBEsol relaxed all its atoms, both as cut and from a shaken start with no symmetry. The shaken one ended no lower, to within 9 meV, so r²SCAN then relaxed the other. Longer repeats and other packings weren't searched, so it needn't be the lowest form, and a real film might reconstruct or break up. r²SCAN's relaxation has 0.1 eV of smearing, and k-points that span 40 Å or more. With those it also tried a start with parallel moments and one with mixed signs. No moment of 0.1 μB stayed that lowers the cell by 3 meV. r²SCAN's final run at that structure had no spin and a conductance along [11-20] of 0.598 per fΩ m². Another start ended 9 meV lower, with a largest moment of 0.06 μB and a conductance along [11-20] of 0.55 per fΩ m². We then relaxed it once more, from that other start, with the final run's settings, and with each stage taking the last one's density. It then lay 9 meV below the first of those two states. The results are all at this last structure, where the other methods have no spin, unless a start from r²SCAN's moments, scaled up, ended over 3 meV lower. Another magnetic order may be lower still.", "tests": "Our sums gave free electrons' exact conductance within 1% in one, two and three dimensions, but they can miscount at a node or a small gap, usually upwards, unless the mesh there is very fine. Several metals' bulk conductances are within about 1% of those that a second code, our DFT code, gave by another method, and CoSi's and CuAl2's within 3%. A finer mesh moved most tested bulks' by at most about 1%. In seven films, of Cu, Ru, Mo, NiAl, MoP, CoSi and NbAs, a cutoff of 600 eV, 5 Å more vacuum, denser k-points or a finer mesh for the bands moved r²SCAN's conductance by at most 1.1%, its excess energy by 0.4% and its work function by 0.03 eV (0.7%). ", "lab_check": "The conductance hasn't been checked against measurements. The work functions missed our check, on 24 clean faces of ten elements, in films of 1.5 nm or more, against Derry, Kern and Worth's recommended values (as arXiv:1902.07811 quotes them). On average r²SCAN's were 0.28 eV (5.9%) off, PBEsol's 0.20 eV (4.2%) and RPBE's 0.41 eV (8.7%), mostly too low, where our mark was 5%. Their changes between faces were 38 to 43% off, against a mark of 35%, though about 89% had the right sign.", "doubts": ["Some of these results are doubtful; see the notes after them."], "results": {"r²SCAN": {"ballistic_conductance_along": {"[11-20]": {"in_quanta_of_2e2_over_h_per_nm_of_width": 21.2, "per_area_of_the_cross_section_per_fOhm_m2": 0.55, "the_bulk's_per_fOhm_m2": 0.547, "over_the_bulk's": 1.0, "quanta_with_the_chemical_potential_shifted_by_eV": {"-0.2": 22.3, "-0.1": 22.1, "+0.1": 19.8, "+0.2": 19.0}, "percent_in_the_up_spin": 52}, "[1-100]": {"in_quanta_of_2e2_over_h_per_nm_of_width": 21.2, "per_area_of_the_cross_section_per_fOhm_m2": 0.549, "the_bulk's_per_fOhm_m2": 0.558, "over_the_bulk's": 0.984, "quanta_with_the_chemical_potential_shifted_by_eV": {"-0.2": 22.1, "-0.1": 21.9, "+0.1": 19.9, "+0.2": 19.1}, "percent_in_the_up_spin": 52}}, "density_of_states_at_the_chemical_potential_per_eV_and_atom_of_the_conductor": 0.254, "the_bulk's_density_of_states": 0.19, "work_function_eV": 4.35, "excess_energy_eV_per_atom": 0.082, "excess_energy_per_nominal_surface_J_m2": 1.35, "moments_in_the_atoms'_spheres_muB": {"least": 0.0, "most": 0.06, "sum": 0.2}}, "PBEsol": {"lengths_scaled_by": 1.0001, "ballistic_conductance_along": {"[11-20]": {"in_quanta_of_2e2_over_h_per_nm_of_width": 24.2, "per_area_of_the_cross_section_per_fOhm_m2": 0.626, "the_bulk's_per_fOhm_m2": 0.58, "over_the_bulk's": 1.08, "quanta_with_the_chemical_potential_shifted_by_eV": {"-0.2": 21.4, "-0.1": 22.2, "+0.1": 20.9, "+0.2": 20.0}}, "[1-100]": {"in_quanta_of_2e2_over_h_per_nm_of_width": 23.9, "per_area_of_the_cross_section_per_fOhm_m2": 0.619, "the_bulk's_per_fOhm_m2": 0.591, "over_the_bulk's": 1.05, "quanta_with_the_chemical_potential_shifted_by_eV": {"-0.2": 21.1, "-0.1": 21.9, "+0.1": 21.0, "+0.2": 20.3}}}, "density_of_states_at_the_chemical_potential_per_eV_and_atom_of_the_conductor": 0.359, "the_bulk's_density_of_states": 0.234, "work_function_eV": 4.31, "excess_energy_eV_per_atom": 0.08, "excess_energy_per_nominal_surface_J_m2": 1.33}, "RPBE": {"lengths_scaled_by": 1.0197, "ballistic_conductance_along": {"[11-20]": {"in_quanta_of_2e2_over_h_per_nm_of_width": 24.1, "per_area_of_the_cross_section_per_fOhm_m2": 0.611, "the_bulk's_per_fOhm_m2": 0.608, "over_the_bulk's": 1.01, "quanta_with_the_chemical_potential_shifted_by_eV": {"-0.2": 21.7, "-0.1": 22.6, "+0.1": 22.4, "+0.2": 20.7}}, "[1-100]": {"in_quanta_of_2e2_over_h_per_nm_of_width": 24.0, "per_area_of_the_cross_section_per_fOhm_m2": 0.609, "the_bulk's_per_fOhm_m2": 0.618, "over_the_bulk's": 0.985, "quanta_with_the_chemical_potential_shifted_by_eV": {"-0.2": 21.5, "-0.1": 22.4, "+0.1": 22.6, "+0.2": 21.0}}}, "density_of_states_at_the_chemical_potential_per_eV_and_atom_of_the_conductor": 0.361, "the_bulk's_density_of_states": 0.274, "work_function_eV": 4.26, "excess_energy_eV_per_atom": 0.065, "excess_energy_per_nominal_surface_J_m2": 1.03}}, "agreement_on_the_conductance_per_area": {"[11-20]": {"range_across_methods_as_percent_of_their_mean": 13, "it_is": "within 3% of the bulk's in at least one method"}, "[1-100]": {"range_across_methods_as_percent_of_their_mean": 12, "it_is": "within 3% of the bulk's in at least one method"}}, "inside_the_film": {"about": "In r²SCAN. The shares of the conductance along [11-20] weigh each state by its projections on the atoms' spheres, which favour d orbitals.", "layers": 30, "spacings_of_the_top_layers_in_the_bulk_and_here_A": [[0.95, 0.89], [0.798, 0.703], [0.798, 0.976]], "percent_of_the_conductance_by_layer_from_the_top": [["Al", 4.0], ["Cu", 6.6], ["Al", 1.9], ["Cu", 5.8], ["Al", 2.2], ["Al", 1.7], ["Cu", 5.1], ["Al", 1.5], ["Cu", 4.8], ["Al", 1.8], ["Al", 1.8], ["Cu", 4.7], ["Al", 1.7], ["Cu", 4.7], ["Al", 1.8], ["Al", 1.8], ["Cu", 4.7], ["Al", 1.7], ["Cu", 4.7], ["Al", 1.8], ["Al", 1.8], ["Cu", 4.8], ["Al", 1.5], ["Cu", 5.1], ["Al", 1.7], ["Al", 2.2], ["Cu", 5.8], ["Al", 1.9], ["Cu", 6.6], ["Al", 4.0]], "surface_states": {"about": "States with over three quarters of their weight within 5 Å of the outermost atoms. We haven't tested which of them are topological.", "percent_of_the_conductance": 1, "percent_of_the_atoms_that_lie_there": 40}}, "structure_in_r²SCAN": {"repeat_A": [[4.0963, 0.0, 0.0], [2.0481, 3.5475, 0.0]], "currents'_directions": {"[11-20]": [1.0, 0.0, 0.0], "[1-100]": [0.0, -1.0, 0.0]}, "atoms_A": [["Al", 4.096, 2.365, 7.439], ["Cu", 2.048, 1.182, 8.329], ["Al", 6.144, 3.547, 9.032], ["Cu", 4.096, 2.365, 10.008], ["Al", 2.048, 1.182, 10.903], ["Al", 4.096, 2.365, 12.436], ["Cu", 2.048, 1.182, 13.406], ["Al", 6.144, 3.547, 14.173], ["Cu", 4.096, 2.365, 14.997], ["Al", 2.048, 1.182, 15.951], ["Al", 4.096, 2.365, 17.446], ["Cu", 2.048, 1.182, 18.406], ["Al", 6.144, 3.547, 19.199], ["Cu", 4.096, 2.365, 19.996], ["Al", 2.048, 1.182, 20.951], ["Al", 4.096, 2.365, 22.449], ["Cu", 2.048, 1.182, 23.404], ["Al", 6.144, 3.547, 24.201], ["Cu", 4.096, 2.365, 24.994], ["Al", 2.048, 1.182, 25.954], ["Al", 4.096, 2.365, 27.449], ["Cu", 2.048, 1.182, 28.403], ["Al", 6.144, 3.547, 29.227], ["Cu", 4.096, 2.365, 29.994], ["Al", 2.048, 1.182, 30.964], ["Al", 4.096, 2.365, 32.497], ["Cu", 2.048, 1.182, 33.392], ["Al", 6.144, 3.547, 34.368], ["Cu", 4.096, 2.365, 35.071], ["Al", 2.048, 1.182, 35.961]]}, "notes_on_the_results": {"doubts": ["It has moments in r²SCAN, unlike the bulk in these runs. r²SCAN tends to overestimate a metal's moments, so they may be too large or spurious.", "Only r²SCAN's values are of a state with spin, as the other methods' final runs have none, which is part of their spread.", "In r²SCAN two starts ended in different states of the spins, and this is the lowest that we found."]}, "run_times": ["r²SCAN relaxation of a bulk crystal, in VASP, 2 runs (5 atoms): 97 to 263 s each on 16 vCPUs (AMD EPYC).", "r²SCAN bands of a bulk crystal, in VASP (5 atoms): 396 s on 32 vCPUs (AMD EPYC).", "PBEsol relaxation of a bulk crystal, in VASP, 2 runs (5 atoms): 46 to 96 s each on 16 vCPUs (AMD EPYC).", "PBEsol bands of a bulk crystal, in VASP (5 atoms): 164 s on 32 vCPUs (AMD EPYC).", "RPBE relaxation of a bulk crystal, in VASP, 2 runs (5 atoms): 24 to 106 s each on 16 vCPUs (Intel Xeon).", "RPBE bands of a bulk crystal, in VASP (5 atoms): 156 s on 32 vCPUs (AMD EPYC).", "PBEsol relaxation of a film, in VASP, 2 runs (30 atoms): 413 to 1,082 s each on 32 vCPUs (AMD EPYC).", "r²SCAN relaxation of a film, in VASP (30 atoms): 814 s on 32 vCPUs (Intel Xeon).", "r²SCAN single point of a film, in VASP, 5 runs (30 atoms): 299 to 5,302 s each on 32 vCPUs (AMD EPYC, Intel Xeon).", "r²SCAN bands of a film, in VASP, 2 runs (30 atoms): 1,812 to 3,431 s each on 32 vCPUs (AMD EPYC, Intel Xeon).", "r²SCAN single point of a bulk crystal, in VASP (5 atoms): 118 s on 16 vCPUs (Intel Xeon).", "PBEsol bands of a film, in VASP, 2 runs (30 atoms): 656 to 920 s each on 32 vCPUs (AMD EPYC, Intel Xeon).", "PBEsol single point of a bulk crystal, in VASP (5 atoms): 45 s on 16 vCPUs (AMD EPYC).", "RPBE bands of a film, in VASP, 2 runs (30 atoms): 677 to 1,131 s each on 32 vCPUs (AMD EPYC, Intel Xeon).", "RPBE single point of a bulk crystal, in VASP (5 atoms): 42 s on 16 vCPUs (AMD EPYC).", "r²SCAN relaxation and then bands of a film, in VASP (30 atoms): 5,409 s on 32 vCPUs (Intel Xeon).", "PBEsol single point of a film, in VASP (30 atoms): 616 s on 32 vCPUs (AMD EPYC).", "RPBE single point of a film, in VASP (30 atoms): 773 s on 32 vCPUs (Intel Xeon)."]}